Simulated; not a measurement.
{"material": "amorphous SiO₂/largely crystalline HfO₂ with an oxide layer of 75% Ce and 25% Eu", "family": "dipole layers between amorphous silica and largely crystalline hafnia", "design": {"dopant": "Eu", "codopant": "Ce", "share": 75}, "added_cations_1e14_per_cm2": {"Ce": 5.44, "Eu": 1.81}, "method": "Learned potentials made this structure. NEP89 quenched the two films, and PET-MAD relaxed them, and then, with every mass set to 25 u, melted the middle of the stack at 5000 K, held it at 3200 K for 4.5 ps, cooled it to 1400 K in 9 ps and then to 100 K, and relaxed it. r²SCAN in VASP at 420 eV (PAW, Γ point, dipole correction) then relaxed it for up to 12 steps, towards 0.12 eV/Å. Atoms tagged 0 stayed where the potentials put them, and those tagged 2 moved as one body. A threshold shift is the vacuum step of a blank, which is the same stack with a layer of HfO₂, less this stack's. The learned potential is poor for open 4f shells, so it melted Y in place of Eu, and only the DFT relaxation tells the two apart. There Eu is trivalent, with its 4f electrons held in the core, so their levels are left out of the gap. Our DFT code has no PAW file of Eu, Gd or Yb with 4f in the core, so VASP calculated these cells. The undoped ones are our DFT code's.", "check_against_measurements": "This method missed its check: for six elements, differences between mean shifts were 0.32 V off, where 0.25 was allowed and predicting no change gives 0.44. That supports a large change's direction, and not its size. The other quantities are unchecked. No measured shift was compared for Ce. No measured shift was compared for Eu.", "limits": "There is no silicon channel, gate metal or fixed charge, and the layer was put at the interface by hand. The potentials have no explicit long-range electrostatics. PET-MAD's energies favour large dipoles more than r²SCAN's do, so it probably exaggerates differences between layers. The slab's free faces can set its gap. The melt's height is fixed by an assumed volume for each oxide, which the added thickness mostly repeats.", "note": "This is one small glass. Its step scatters from glass to glass by 0.6 to 1.2 V, depending on the layer, so only the mean of many is a prediction. A state's shares are of its weight inside VASP's PAW spheres, and another division would give other shares.", "zero_of_the_shifts": "The blank only adds HfO₂ to HfO₂, which should shift nothing, yet its vacuum step lies 0.26 ± 0.05 V from that of the stack with no layer, for an unknown cause. So the zero of these shifts is unsure by about that much, and those from the blank were mostly more negative than the measured ones.", "threshold_shift_of_all_cells_V": {"mean": -0.483, "standard_error": 0.062, "cells": 123, "mean_from_the_stack_with_no_layer": -0.203}, "r2SCAN": {"vacuum_step_hafnia_less_silica_eV": -1.242, "slab_gap_eV": 1.715, "highest_filled_state_shares": {"O": 0.94, "Si": 0.0, "Hf": 0.06, "Ce": 0.0, "Eu": 0.0}, "lowest_empty_state_shares": {"O": 0.01, "Si": 0.0, "Hf": 0.0, "Ce": 0.99, "Eu": 0.0}, "threshold_shift_V": -0.599, "largest_force_left_eV_per_angstrom": 0.679, "dopants": {"Ce": {"effective_coordination_number": 4.93, "oxygen_bond_angstrom": 2.218, "share_of_its_oxygens_on_Si": 0.42, "share_of_its_oxygens_on_Hf": 0.54}, "Eu": {"effective_coordination_number": 5.57, "oxygen_bond_angstrom": 2.314, "share_of_its_oxygens_on_Si": 0.33, "share_of_its_oxygens_on_Hf": 0.5}}, "Si_O_Si_bridges": 40, "oxygens_on_one_Si": 16, "O_O_bonds": 0}, "structure_from_the_learned_potentials": {"cell_angstrom": [10.5, 10.5, 30.0], "elements": "O Si O Si O O Si Si O Si O Si O O O O Si O O O O Si Si O O O Si O O O O O Si O O O O Si O O O O Si O O Si Si Si O O O Si O O Si O O O O O O Si Si O O O O O Si Si Si Si O Hf O O Hf O O O Hf Hf O O O Hf O Hf O Hf O O Hf O O O O Hf O O O O O Hf Hf O O Hf Hf O O Hf Hf O Hf O O Hf O O O O O O O O Hf O Hf O Hf O O O O O O Hf O O O Hf Hf Hf O O O Ce O O Ce Eu O Eu O Ce Ce Ce O Ce O O O O O O O", "tags": "00111000011111000101011110011001010101110110101111110011011000000000001111222222211212111121222212111111212122222222212111122221112212121111211111111111111111111111111", "positions_angstrom": [[10.264, 2.8, 5.643], [2.263, 7.018, 7.188], [5.725, 6.229, 15.041], [9.111, 8.62, 13.596], [6.31, 7.609, 11.692], [3.798, 2.827, 8.433], [10.419, 5.594, 7.683], [8.931, 3.667, 6.152], [3.517, 6.931, 6.185], [7.217, 6.318, 11.401], [4.49, 1.282, 10.288], [3.462, 2.502, 10.018], [8.73, 4.176, 17.47], [6.934, 0.265, 10.753], [2.628, 7.058, 8.768], [5.298, 7.05, 8.008], [6.586, 6.3, 8.601], [4.434, 8.402, 13.304], [7.691, 7.498, 8.666], [8.756, 6.664, 10.899], [1.378, 5.684, 7.004], [4.746, 8.097, 11.759], [7.516, 0.27, 12.267], [9.547, 2.375, 10.178], [3.725, 6.995, 11.167], [4.754, 1.205, 6.491], [3.985, 2.627, 6.828], [1.88, 2.256, 10.287], [4.686, 9.329, 10.723], [5.816, 10.239, 8.462], [1.142, 0.468, 6.274], [6.522, 5.625, 10.089], [9.658, 3.0, 8.713], [8.733, 9.693, 12.433], [2.437, 2.69, 6.28], [7.41, 5.504, 12.793], [10.167, 6.987, 8.46], [9.125, 5.751, 17.457], [3.676, 2.473, 13.824], [6.071, 10.013, 18.964], [7.506, 3.908, 5.366], [1.599, 8.524, 10.771], [5.492, 0.038, 10.044], [3.308, 9.922, 7.584], [9.447, 6.518, 16.11], [5.055, 7.336, 6.421], [0.56, 9.603, 10.174], [9.069, 7.536, 9.52], [3.799, 3.579, 11.197], [0.436, 0.377, 11.163], [9.567, 8.974, 9.986], [6.351, 5.11, 14.032], [1.452, 8.335, 6.68], [1.031, 9.946, 8.68], [2.313, 7.1, 10.363], [0.254, 2.92, 12.351], [5.306, 8.948, 6.198], [1.359, 5.918, 10.826], [0.104, 4.31, 14.684], [5.923, 6.235, 5.556], [10.247, 4.506, 8.866], [1.723, 9.815, 7.258], [6.281, 4.722, 6.127], [6.855, 5.044, 7.616], [4.933, 3.802, 6.199], [8.547, 2.899, 7.535], [9.44, 5.187, 6.462], [0.447, 2.175, 8.128], [0.943, 2.064, 6.559], [4.836, 10.209, 7.156], [3.711, 3.788, 12.815], [0.439, 2.001, 11.03], [5.213, 0.386, 15.688], [0.753, 9.305, 19.001], [0.674, 6.344, 24.571], [0.669, 8.785, 24.632], [9.423, 2.397, 24.21], [2.42, 6.393, 22.612], [4.169, 6.342, 24.569], [2.421, 1.145, 22.628], [2.42, 7.639, 24.201], [9.408, 0.112, 16.45], [2.383, 0.084, 18.841], [9.42, 9.118, 22.819], [2.252, 7.916, 18.698], [5.922, 2.397, 24.21], [4.119, 5.084, 20.931], [5.748, 6.426, 20.393], [7.827, 9.297, 16.758], [2.382, 6.715, 20.449], [5.917, 6.397, 22.611], [2.022, 6.508, 15.725], [0.673, 4.98, 23.094], [2.42, 3.863, 22.813], [7.671, 8.785, 24.634], [0.671, 3.542, 24.629], [7.794, 0.032, 21.028], [9.42, 7.641, 24.202], [0.135, 1.642, 15.473], [4.164, 10.391, 20.996], [7.334, 2.125, 19.653], [2.547, 5.376, 18.888], [9.274, 8.649, 19.147], [0.74, 4.172, 19.158], [4.171, 10.232, 23.11], [0.638, 0.282, 20.806], [9.423, 6.393, 22.615], [3.957, 3.899, 19.119], [7.672, 10.233, 23.112], [5.922, 3.868, 22.815], [7.672, 1.1, 24.587], [2.421, 2.395, 24.21], [0.671, 10.232, 23.111], [9.424, 3.863, 22.811], [7.674, 4.979, 23.092], [0.674, 1.098, 24.587], [4.169, 8.784, 24.63], [0.42, 7.655, 15.561], [4.172, 1.098, 24.586], [7.682, 5.143, 20.908], [5.544, 7.314, 18.482], [0.78, 8.027, 20.695], [10.259, 7.401, 13.499], [5.922, 9.122, 22.823], [7.674, 3.542, 24.625], [5.921, 1.149, 22.628], [5.92, 7.64, 24.201], [8.013, 1.314, 15.578], [9.298, 1.194, 20.306], [10.367, 5.915, 18.517], [4.17, 4.979, 23.094], [2.42, 9.118, 22.819], [0.44, 9.088, 16.985], [9.422, 1.144, 22.629], [9.794, 0.58, 18.455], [7.669, 6.345, 24.565], [5.834, 4.667, 19.057], [2.608, 1.146, 20.485], [4.285, 8.342, 16.471], [1.193, 3.422, 17.363], [4.17, 3.54, 24.626], [7.724, 3.994, 19.235], [7.315, 8.462, 18.479], [5.973, 0.812, 20.45], [3.92, 4.092, 17.025], [7.263, 7.773, 20.527], [9.909, 9.43, 14.78], [5.854, 8.748, 14.878], [4.147, 7.676, 20.593], [9.65, 3.158, 19.943], [9.346, 6.96, 20.492], [4.072, 9.08, 18.708], [0.736, 5.321, 20.945], [0.512, 5.252, 12.594], [2.46, 4.65, 13.373], [5.829, 1.798, 14.537], [3.934, 6.287, 16.689], [1.86, 3.363, 15.481], [6.298, 10.418, 13.309], [9.144, 2.735, 14.369], [7.87, 1.768, 12.785], [2.164, 2.996, 19.975], [7.074, 3.861, 14.784], [7.714, 8.038, 14.131], [7.941, 6.393, 18.363], [4.489, 2.056, 19.749], [5.141, 4.453, 13.176]]}, "structure_after_r2SCAN": {"cell_angstrom": [10.5, 10.5, 30.0], "elements": "O Si O Si O O Si Si O Si O Si O O O O Si O O O O Si Si O O O Si O O O O O Si O O O O Si O O O O Si O O Si Si Si O O O Si O O Si O O O O O O Si Si O O O O O Si Si Si Si O Hf O O Hf O O O Hf Hf O O O Hf O Hf O Hf O O Hf O O O O Hf O O O O O Hf Hf O O Hf Hf O O Hf Hf O Hf O O Hf O O O O O O O O Hf O Hf O Hf O O O O O O Hf O O O Hf Hf Hf O O O Ce O O Ce Eu O Eu O Ce Ce Ce O Ce O O O O O O O", "tags": "00111000011111000101011110011001010101110110101111110011011000000000001111222222211212111121222212111111212122222222212111122221112212121111211111111111111111111111111", "positions_angstrom": [[10.264, 2.8, 5.643], [2.263, 7.018, 7.188], [5.931, 6.212, 14.955], [9.234, 8.681, 13.402], [6.288, 7.417, 11.877], [3.798, 2.827, 8.433], [10.419, 5.594, 7.683], [8.931, 3.667, 6.152], [3.517, 6.931, 6.185], [7.261, 6.226, 11.413], [4.193, 1.026, 10.197], [3.43, 2.431, 9.979], [9.018, 4.223, 16.985], [6.748, 0.394, 10.832], [2.628, 7.058, 8.768], [5.298, 7.05, 8.008], [6.586, 6.3, 8.601], [4.402, 8.409, 13.269], [7.691, 7.498, 8.666], [8.77, 6.645, 10.892], [1.378, 5.684, 7.004], [4.748, 7.979, 11.767], [7.445, 0.344, 12.295], [9.538, 2.349, 10.17], [3.717, 6.891, 11.177], [4.754, 1.205, 6.491], [3.985, 2.627, 6.828], [1.844, 2.374, 10.334], [4.811, 9.124, 10.646], [5.816, 10.239, 8.462], [1.142, 0.468, 6.274], [6.537, 5.614, 10.085], [9.658, 3.0, 8.713], [8.658, 9.749, 12.312], [2.437, 2.69, 6.28], [7.564, 5.325, 12.753], [10.167, 6.987, 8.46], [9.536, 5.768, 17.094], [4.029, 2.546, 13.802], [6.59, 10.043, 18.682], [7.506, 3.908, 5.366], [1.656, 8.516, 10.771], [5.405, -0.025, 10.03], [3.308, 9.922, 7.584], [9.828, 6.681, 15.831], [5.055, 7.336, 6.421], [0.599, 9.582, 10.173], [9.074, 7.532, 9.512], [4.013, 3.43, 11.119], [0.499, 0.361, 11.161], [9.605, 8.947, 10.013], [6.372, 5.054, 13.911], [1.452, 8.335, 6.68], [1.031, 9.946, 8.68], [2.332, 7.078, 10.345], [0.185, 2.844, 12.384], [5.306, 8.948, 6.198], [1.36, 5.89, 10.73], [0.16, 4.258, 14.618], [5.923, 6.235, 5.556], [10.247, 4.506, 8.866], [1.723, 9.815, 7.258], [6.281, 4.722, 6.127], [6.855, 5.044, 7.616], [4.933, 3.802, 6.199], [8.547, 2.899, 7.535], [9.44, 5.187, 6.462], [0.447, 2.175, 8.128], [0.943, 2.064, 6.559], [4.836, 10.209, 7.156], [3.876, 3.775, 12.698], [0.415, 1.98, 11.036], [5.277, 0.139, 16.039], [1.202, 9.364, 18.681], [1.162, 6.392, 24.199], [1.157, 8.834, 24.261], [9.912, 2.446, 23.838], [2.908, 6.442, 22.24], [4.658, 6.391, 24.198], [2.909, 1.194, 22.256], [2.908, 7.688, 23.83], [9.676, 0.106, 16.259], [2.764, 0.186, 18.454], [9.908, 9.166, 22.447], [2.679, 7.973, 18.331], [6.411, 2.446, 23.838], [4.598, 5.137, 20.591], [6.196, 6.495, 20.015], [8.153, 9.292, 16.445], [2.88, 6.817, 20.089], [6.406, 6.446, 22.24], [2.169, 6.427, 15.306], [1.161, 5.029, 22.722], [2.909, 3.912, 22.441], [8.16, 8.834, 24.262], [1.16, 3.591, 24.257], [8.285, 0.083, 20.678], [9.909, 7.69, 23.831], [0.259, 1.638, 15.248], [4.634, 10.46, 20.647], [7.796, 2.208, 19.379], [3.04, 5.413, 18.541], [9.768, 8.595, 18.713], [1.251, 4.19, 18.89], [4.659, 10.281, 22.738], [1.106, 0.335, 20.468], [9.912, 6.442, 22.244], [4.452, 3.9, 18.831], [8.16, 10.282, 22.741], [6.411, 3.917, 22.443], [8.161, 1.149, 24.215], [2.91, 2.444, 23.839], [1.159, 10.281, 22.739], [9.913, 3.912, 22.439], [8.163, 5.028, 22.72], [1.163, 1.147, 24.215], [4.657, 8.832, 24.259], [0.765, 7.823, 15.228], [4.66, 1.146, 24.214], [8.167, 5.164, 20.556], [6.028, 7.393, 18.06], [1.262, 8.086, 20.345], [10.462, 7.538, 13.239], [6.41, 9.17, 22.451], [8.163, 3.591, 24.253], [6.41, 1.198, 22.256], [6.408, 7.688, 23.83], [8.131, 1.373, 15.64], [9.748, 1.292, 20.017], [10.799, 5.83, 18.135], [4.659, 5.028, 22.722], [2.908, 9.167, 22.448], [0.843, 9.235, 16.636], [9.91, 1.193, 22.258], [10.156, 0.586, 18.208], [8.158, 6.394, 24.193], [6.282, 4.699, 18.734], [3.084, 1.168, 20.128], [4.35, 8.18, 16.084], [1.582, 3.333, 17.122], [4.659, 3.589, 24.255], [8.173, 4.066, 18.876], [7.76, 8.467, 18.197], [6.456, 0.852, 20.115], [4.321, 4.002, 16.754], [7.723, 7.794, 20.185], [10.071, 9.539, 14.516], [6.035, 8.589, 14.7], [4.628, 7.728, 20.159], [10.108, 3.238, 19.536], [9.83, 6.989, 20.142], [4.535, 9.271, 18.084], [1.237, 5.386, 20.589], [0.432, 5.246, 12.491], [2.448, 4.412, 13.156], [5.89, 1.657, 14.946], [3.994, 6.197, 16.45], [1.924, 3.176, 15.152], [6.336, 10.451, 13.444], [9.119, 2.81, 14.329], [7.909, 1.803, 12.811], [2.68, 3.044, 19.706], [6.9, 3.734, 14.685], [7.942, 7.94, 13.993], [8.398, 6.36, 18.103], [4.966, 2.051, 19.35], [5.078, 4.809, 12.975]]}, "run_times": ["melt and quench of 2 cells with the learned potential PET-MAD, 64 runs (167 atoms): 2,068 to 5,262 s each on 4 vCPUs (AMD EPYC, Intel Xeon).", "r²SCAN relaxation in VASP, 128 runs (167 atoms): 1,281 to 13,931 s each on 16 vCPUs (AMD EPYC, Intel Xeon).", "HSE06 single point in VASP, 4 runs (167 atoms): 1,666 to 3,541 s each on 16 vCPUs (AMD EPYC, Intel Xeon)."]}